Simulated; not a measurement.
{"formula": "BaLa5Te8", "space_group": "I-4", "property": "surface energy and work function", "of": {"face": "(1 0 0)", "terminations": ["Te, with 2 La at 0.70 Å beneath it as cut", "Te, with La at 0.39 Å beneath it as cut"]}, "method": {"name": "r²SCAN+rVV10 on a slab", "program": "dft", "known_error": "In our r²SCAN tests, work functions were 0.2 eV too low on average and up to 0.7 (37 faces of 16 crystals), and five elements' mean surface energies within 21% of measurement; compounds' are untested."}, "notes": ["The surface stress is rough: in our test on one face of a metal, it went from 0.8 to 1.9 N/m with the mesh and the thickness.", "The cut parts a slightly buckled plane of atoms, and a face that ends in the whole plane can have very different values.", "The cut breaks 13.7 La–Te (3.27 to 3.50 Å) and 3.2 Ba–Te (3.38 to 3.54 Å) bonds per nm², for the two new faces together.", "The slab's two sides differ, so its energy and stress are their means, and any pair of numbers is in the order of the terminations.", "The slab is bare and stoichiometric. A learned potential (PET-OMat) chose its cut and starting positions, from which r²SCAN+rVV10 relaxed it, with its middle held. A reconstruction may have been missed, and no other thickness was tried.", "The values leave out spin–orbit coupling."], "caution": "Some of these results are doubtful; see the notes after them.", "structure": {"cell": {"a": 9.775, "c": 9.727}, "sites": [["Ba", "2a", 0, 0, 0], ["La", "2c", 0, 0.5, 0.25], ["La", "8g", 0.1271, 0.2514, 0.6278], ["Te", "8g", 0.0752, 0.1781, 0.3072], ["Te", "8g", 0.0784, 0.3333, 0.9497]], "relaxed_in": "r²SCAN+rVV10", "starting_structure": "a calculated one from the Alexandria database", "slab": {"atoms": 42, "thickness_A": 14.7, "surface_cell": {"a": 9.73, "b": 9.78, "gamma": 90.0}}}, "values": {"mean_surface_energy_J_per_m2": 0.64, "work_function_eV": [2.94, 3.11], "mean_tensile_surface_stress_averaged_over_directions_N_per_m": 0.3, "outer_atoms_move_out_from_slab_middle_A": [{"Te": -0.3}, {"Te": -0.04}]}, "ground_state": {"method": "r²SCAN+rVV10", "program": "dft", "energy_above_hull_meV_per_atom": 5, "magnetic_order": "none"}, "notes_on_the_results": {"notes": ["Relaxing moves Te atoms by up to 1.6 Å, so the values are of a face that has rearranged, and may no longer end as it was cut.", "Another cut of this face gives 0.66 J/m², as the mean of its two sides.", "The remaining notes are on the crystal's structure and ground state.", "The ground state's Fermi level lies about 0.3 eV above a gap of about 1.5 eV, with 1 electron between them for every 14 atoms."]}, "run_times": {"this_property": ["The learned potential PET-OMat, first guess at the structure, which DFT may not use (14 atoms): 9 s on 4 vCPUs (AMD EPYC).", "The learned potential PET-OMat, screening and relaxations of candidate slabs, 3 runs (at most 112 atoms): from 49 s (1 face) to 3.9 min (12 faces) on 16 vCPUs (Intel Xeon), summing to 5.8 min.", "r²SCAN+rVV10 relaxation in a fixed cell (42 atoms, 16 k-points, cell with vacuum, 5 steps): 10 min on 16 vCPUs (Intel Xeon).", "r²SCAN+rVV10 single point (42 atoms, 36 k-points, cell with vacuum): 2.4 min on 16 vCPUs (AMD EPYC).", "r²SCAN+rVV10 single point (14 atoms, 504 k-points): 7 s on one H100 GPU.", "r²SCAN+rVV10 relaxation in a fixed cell, 6 runs (cell with vacuum): from 83 s (42 atoms, 16 k-points, 4 steps) to 5.5 min (42 atoms, 16 k-points, 11 steps) on 16 vCPUs, summing to 19 min.", "r²SCAN+rVV10 single point, 9 runs: from 72 s (14 atoms, 490 k-points) to 14 min (56 atoms, 28 k-points, cell with vacuum) on 16 vCPUs, summing to 38 min.", "Together these used 20 vCPU-hours and 7 s of an H100.", "These runs were for 7 cuts of its faces together."]}}